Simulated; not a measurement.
{"formula": "HfRhPdZn", "space_group": "I-4m2", "property": "optical response and colour of a metal", "method": {"name": "r²SCAN", "program": "dft", "known_error": "In our tests on 21 metals, its reflectance near 633 nm missed the measured one by 4 percentage points in the median, but by 19 to 28 in copper, TiN and AuAl₂, and in an earlier test by 38 in VN."}, "notes": ["The spectrum is that of independent particles, without local fields or spin–orbit coupling. The free electrons' damping isn't calculated, but taken as 0.1 eV. The transitions between bands are smeared by 0.1 eV, and their lifetimes, which would smooth peaks and dips, are left out.", "A reflectance is a flat surface's at normal incidence, and the colour is that of its mirror reflection in daylight. They and ε are means over polarisations. The film is free-standing and has that mean ε, and the sunlight is AM1.5G. The sphere is far smaller than the wavelength, and a value for a range is a mean over photon energy.", "The lowest plasmon is taken as the first energy at which ε₁ rises through zero with an ε₂ under 2, or under 5 if that zero is sharp. The strongest peak of energy loss can lie far higher. Over 8 eV ε₁ often grazes zero, so the plasmon can be many eV wide, and another zero could have counted. Its energy hasn't been tested against measurement."], "structure": {"cell": {"a": 4.149, "c": 7.182}, "sites": [["Hf", "2a", 0, 0, 0], ["Rh", "2c", 0, 0.5, 0.25], ["Pd", "2d", 0, 0.5, 0.75], ["Zn", "2b", 0, 0, 0.5]], "relaxed_in": "r²SCAN", "starting_structure": "a calculated one from the Alexandria database"}, "values": {"unscreened_plasma_energy_of_free_electrons_eV": 5.0, "least_unscreened_plasma_energy_over_polarisations_eV": 2.88, "polarisation_of_plasmon_and_onset": "along c", "lowest_plasmon_eV": 14.27, "interband_onset_eV": null, "reflectance_percent": {"450 nm": 47, "550 nm": 47, "633 nm": 52, "650 nm": 53}, "permittivity_at_633_nm": {"ε1": 1.6, "ε2": 18}, "interband_ε2": {"0.5 eV": 17, "0.75 eV": 17, "1 eV": 25, "1.25 eV": 29, "1.5 eV": 23, "2 eV": 18, "3 eV": 13, "5 eV": 12}, "colour_CIELAB": {"L*": 75, "a*": 3, "b*": 1, "C*": 3}, "sunlight_absorbed_by_an_opaque_piece_percent": 43, "daylight_through_a_10_nm_film_percent": 27, "width_of_hyperbolic_range_eV": 0.24, "absorption_of_a_small_sphere_in_water_um2_per_um3": {"400 to 700 nm": 15, "700 to 1350 nm": 4.3}, "mean_interband_ε2_from_800_to_2500_nm": 23}, "ground_state": {"method": "r²SCAN", "program": "dft", "energy_above_hull_meV_per_atom": 12, "magnetic_order": "none"}, "notes_on_the_results": {"notes": ["The free electrons' plasma energy is 5.00 eV (2.9 across c and 7.6 along c). The plasmon is given for light polarised along c, where the crystal conducts best. That polarisation's ε₁ first rises through zero at 2.10 eV, but with an ε₂ of 8.7 that is too damped to count as a plasmon. The lowest zero that is sharp, or has little loss, is the plasmon at 14.27 eV.", "Up to 8 eV, the mean ε₂ of the transitions between bands has local peaks of 29 at 1.2 eV and 12 at 5.0 eV. For light polarised along c, the ε₂ of the transitions between bands is already over 1 at 0.3 eV, the lowest energy that is looked at, so no onset is given. A clear window, in which it stays under 1 just above the plasmon, is looked for only where the plasmon lies under 5 eV.", "At 633 nm, by axis, ε is 3.7 + 23i across c and −2.7 + 8.0i along c. Depending on the polarisation, it reflects 54% across c and 47% along c, a contrast of 6 points by the unrounded values.", "The absorption of a small sphere of it in water has no strong, clear peak between 0.5 and 5 eV, but rises to 39 μm² per μm³ by 5 eV. The sphere's plasmon needs ε₁ near −3.5 and a small ε₂.", "From 0.65 eV to 0.89 eV the crystal is hyperbolic: ε₁ is negative for one polarisation and positive for another, and in both larger in size than ε₂. The loss matters least at 0.75 eV, where ε is 27 + 20i across c and −78 + 27i along c. Its lower end is set by the positive ε₁, and just beyond it ε is 18 + 18i across c. Its upper end is set by the positive ε₁, and just beyond it ε is 28 + 29i across c."]}, "run_times": {"this_property": ["r²SCAN single point with independent-particle optics (4 atoms, 972 k-points, 486-point k-mesh for the optics, 72 bands, k·p interpolation between the k-points): 52 s on 4 vCPUs (AMD EPYC)."]}}